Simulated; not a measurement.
{"step": "CHNH* → HCN* + H*", "face": "NiAl(110)", "about": "Part of a network of reactions for the thermal atomic layer deposition of NiAl on itself. The slab was cut from the crystal at rev-vdW-DF2's lattice (a = 2.881 Å), and is 6.2 Å thick, with its lowest 50% of atoms held and Al and Ni outermost. In rev-vdW-DF2 it had the lowest surface energy of 8 endings of 5 low-index faces that aren't polar, each in its smallest cell, at chemical potentials midway between those of the film's equilibria with its two neighbouring solids. In rev-vdW-DF2's tests of this slab with Cl, CO and an adatom, a finer k-mesh than the energies' moved an energy of adsorption by up to 0.02 eV (1.2%), a wider cell (where the site was the same) by 0.01 eV (1.1%), and more held layers by 0.04 eV (2.9%), where the percentages are of those energies' mean size.", "method": "Plane-wave PAW DFT in our DFT code. rev-vdW-DF2 made the structures and vibrations, from starts that learned potentials proposed, and r²SCAN+rVV10, optB88-vdW and RPBE are single points on those structures. optB88-vdW is close kin to rev-vdW-DF2, so their agreement shows little, and RPBE has no dispersion, so it binds large fragments too weakly. A star marks what is adsorbed. Each fragment is alone in its cell on a clean face, where a film that grows is crowded and rough. Energies are electronic, with no zero-point energy unless they say so. The slab is Al32Ni32, with its lowest 32 atoms held, in a cell of 0.94 nm² by 22.5 Å, with a dipole correction. Its k-mesh is 2×2 shifted for structures and 3×3 for energies, which are extrapolated from a Gaussian smearing of 0.2 eV. Each energy had a search for lower electronic states. rev-vdW-DF2's also tested for a magnet, and the other methods have spin only where it found one. Wavenumbers are with the slab held still, so by the reduced mass the stretch of a bond to one of its atoms is too low, by up to about half where that atom is much the lighter. Reactants and products are each at their lowest found, and apart, from runs that aren't among those timed here. Atoms count as bonded within 1.22 times the sum of their covalent radii plus 0.1 Å, and hollows of different stacking aren't told apart.", "search": "The learned potential PET-MAD began 18 scans and 40 guesses with the bonds half made, and refined the lowest, which it also tried at 24 other places. Another learned potential climbed from 32 copies of the lowest tops. DFT tried 3 of the lowest paths, and a lower one may exist. Moves between sites and conformers are taken to be faster than the step. One calculator jumped between all these structures, which is the likely cause of any warning on its trajectory's energy.", "known_errors": ["Against 15 barriers of small molecules on Ru, Rh, Ir and NiAl, derived from measurements (three are those of functionals that match molecular beams, one of them RPBE), the mean absolute error was 0.41 eV (46% of the mean size) in rev-vdW-DF2, 0.50 (55%) in r²SCAN+rVV10, 0.35 (39%) in optB88-vdW and 0.16 (18%) in RPBE. On average rev-vdW-DF2 put the 7 from the gas 0.56 eV (77%) too low, the 5 splittings on the surface 0.29 eV (31%) too low and the 3 recombinations 0.28 eV (22%) too high. In rev-vdW-DF2, 29 differences between them of over 0.2 eV (0.87 on average) were 58% off, and 86% had the right sign. So rev-vdW-DF2 missed our pass mark (0.2 eV and 25%, with differences under 50% off and 85% right in sign). RPBE met it. Trends between faces are barely tested. No measured case had a halogen, a precursor or a large ligand, or was on Mo or a silicide.", "A random 162 steps were searched again on PET-MAD alone, about three times as hard and from another seed. In rev-vdW-DF2 its top was over 0.1 eV lower (about 14% of a typical barrier) in 24, and that much higher in 11. Only 10 of the lower ones were converged saddles that lead to the products, and those were at most 0.5 eV lower.", "As a test of the program alone, VASP made r²SCAN+rVV10 single points on the same structures for 1099 steps of smaller fragments without spin. Its barriers differed from our DFT code's by a mean 0.004 eV (0.6% of their mean size), and by at most 0.03."], "outcome": "The top is a saddle that was converged on DFT's forces, with a negative curvature along its mode. DFT relaxations from its two sides gave the structures before and after it. Those could stop at 0.05 eV/Å, so either may be a shelf and no true minimum.", "top_above_the_reactants_eV": {"rev-vdW-DF2": 1.42, "r²SCAN+rVV10": 1.5, "optB88-vdW": 1.42, "RPBE": 1.46, "range": "0.08 eV, 6% of their mean size (0.08 eV without RPBE)"}, "reaction_energy_eV": {"rev-vdW-DF2": 0.21, "r²SCAN+rVV10": 0.1, "optB88-vdW": 0.22, "RPBE": 0.29, "range": "0.19 eV, 93% of their mean size (0.12 eV without RPBE)", "signs": "agree"}, "rates": {"about": "By transition-state theory, at kT/h over the highest in free energy of the top and the two sides, with no tunnelling, diffusion or count of equivalent paths. Where two fragments meet, a constant is per site, and is to be multiplied by both coverages. The adsorbate's atoms vibrate harmonically on a rigid slab, with imaginary modes and those under 50 cm⁻¹ raised to that, which understates the entropy of what is loosely bound.", "°C": [200, 300, 400], "forward": {"rev-vdW-DF2_zero_point_change_to_the_top_eV": -0.21, "rev-vdW-DF2_prefactor_over_the_top_at_300_°C_per_s": "1.3e+13", "log10_rate_constant_per_s": {"rev-vdW-DF2": [0.1, 2.4, 4.1], "r²SCAN+rVV10": [-0.7, 1.8, 3.5], "optB88-vdW": [0.0, 2.4, 4.1], "RPBE": [-0.3, 2.1, 3.8], "range": [0.8, 0.6, 0.6], "range_without_RPBE": [0.8, 0.6, 0.6]}}, "backward": {"rev-vdW-DF2_zero_point_change_to_the_top_eV": -0.03, "rev-vdW-DF2_prefactor_over_the_top_at_300_°C_per_s": "8.1e+12", "log10_rate_constant_per_s": {"rev-vdW-DF2": [0.3, 2.5, 4.1], "r²SCAN+rVV10": [-1.6, 1.0, 2.8], "optB88-vdW": [0.4, 2.6, 4.2], "RPBE": [0.8, 3.0, 4.5], "range": [2.4, 2.0, 1.7], "range_without_RPBE": [2.0, 1.6, 1.4]}}}, "in_rev-vdW-DF2": {"apart": {"CHNH*": "C to 1 Al and 2 Ni; N to 1 Al and 1 Ni", "HCN*": "C to 1 Al and 2 Ni; N to 1 Al and 2 Ni", "H*": "H to 1 Al and 2 Ni"}, "along_the_path": {"before": {"eV_against_the_top_on_the_structures_mesh": -1.45, "parting_N3–H4_Å": 1.03, "bonded": "C to 1 Al and 2 Ni; N to 1 Al and 1 Ni"}, "top": {"eV_against_the_top_on_the_structures_mesh": 0.0, "parting_N3–H4_Å": 1.54, "bonded": "C to 1 Al and 2 Ni; N to 1 Al and 1 Ni; H to 1 Ni"}, "after": {"eV_against_the_top_on_the_structures_mesh": -1.21, "parting_N3–H4_Å": 3.0, "bonded": "C to 1 Al and 2 Ni; N to 1 Al and 2 Ni; H to 1 Al and 2 Ni"}}, "at_the_top": {"bonds_to_the_slab_Å": {"C1–Ni(s)": [2.0, 2.21], "C1–Al(s)": [2.18], "N3–Al(s)": [1.89], "N3–Ni(s)": [2.05], "H4–Ni(s)": [1.61]}, "own_bonds_Å": {"C1–H2": 1.11, "C1–N3": 1.35}, "bader_charge_e": -1.53, "bader_charges_e": {"C1": -0.16, "H2": 0.04, "N3": -1.3, "H4": -0.11}, "work_function_eV": {"clean": 4.89, "with_it": 4.82}, "d_band_centre_of_the_bonded_atoms_when_clean_eV": -1.53, "largest_move_of_a_slab_atom_Å": 0.33, "wavenumbers_cm-1": "1132i 206 269 360 401 442 686 747 1167 1228 1398 2817", "structure_Å": "C1 0.00 0.00 1.25; H2 0.57 -0.28 2.16; N3 -0.66 1.17 1.34; H4 0.26 2.41 1.31; Al(s) 1.49 -0.90 -0.06; Ni(s) -1.04 -1.11 -0.04; Ni(s) 0.84 1.64 0.03; Al(s) -1.96 1.55 0.02"}}, "run_times": ["a search for a fragment's poses with the learned potential PET-MAD (68 atoms): 92 s on 16 vCPUs (AMD EPYC).", "a search for a step's saddles with the learned potential PET-MAD (68 atoms): 342 s on 16 vCPUs (AMD EPYC).", "rev-vdW-DF2 search for a saddle and its ends in our DFT code, with the learned potential PET-MAD choosing the steps, 2 runs (68 atoms): 361 to 447 s each on 16 vCPUs (AMD EPYC).", "rev-vdW-DF2 relaxation of a slab in our DFT code (64 atoms): 23 s on 16 vCPUs (AMD EPYC).", "rev-vdW-DF2 single point on a slab in our DFT code, with a search for lower electronic states, 3 runs (64 to 68 atoms): 11 to 207 s each on 16 vCPUs (AMD EPYC).", "r²SCAN+rVV10 single point on a slab in our DFT code, with a search for lower electronic states, 2 runs (64 to 68 atoms): 71 to 88 s each on 16 vCPUs (AMD EPYC).", "optB88-vdW single point on a slab in our DFT code, with a search for lower electronic states, 2 runs (64 to 68 atoms): 18 to 30 s each on 16 vCPUs (AMD EPYC).", "RPBE single point on a slab in our DFT code, with a search for lower electronic states, 2 runs (64 to 68 atoms): 17 to 24 s each on 16 vCPUs (AMD EPYC).", "searches for saddles and their ends with a learned potential, and not DFT (68 atoms): 20 s on one shared H100.", "rev-vdW-DF2 force constants of an adsorbate by finite differences in our DFT code (68 atoms): 219 s on 16 vCPUs (AMD EPYC)."]}